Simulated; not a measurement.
{"formula": "Y2Fe7", "space_group": "R-3m", "property": "relaxed structure and formation energy", "method": {"name": "r²SCAN", "program": "dft", "known_error": "On magnetic metals in our tests, it missed measured formation enthalpies by 0.08 eV per atom and volumes by 2% on average. Its competing phases and elements may have used any of our builds. Put on one zero, their energies agreed within 0.13 meV per atom in nine of ten, but about one magnetic run in fifty ended in another state."}, "notes": ["A learned potential took the relaxation's first steps, and DFT finished it. No distortion of lower symmetry was looked for, except any that an order of spins or orbitals brings, so the crystal may be unstable against one.", "The hull is built from a list of measured and predicted phases of these elements, in the same method. Most of those were relaxed by a learned potential and then loosely by DFT, which in a few left the potential's cell as it was.", "In our tests the cohesive energies of 22 transition metals missed by 0.4 eV per atom on average, and a compound carries its elements' errors in proportion.", "The states at the Fermi level are averaged over about 0.1 eV.", "A label such as Y1 counts that element's sites, in the structure's order.", "The formation energy is relative to hcp Y (ferromagnetic in r²SCAN, unlike the real metal; the moments lower that metal by about 40 meV per Y atom) and ferromagnetic bcc Fe.", "r²SCAN puts the magnetic metals Cr, Fe and Co too low in energy beside many of their compounds, so one that has been made can seem unstable, most of all where that element is among its competing phases. In our tests, the formation energies of CoSb, Co₂P, Zr₂Co, HfCo₂, FeGe, FeSi and Cr₃Si lay about 0.1 to 0.2 eV per atom above measured ones, but those of Pt's alloys with Cr or Fe (CrPt₃, FePt, FePt₃ and Fe₃Pt) lay about as far below.", "r²SCAN can give a metal moments that are too large, or that the real one lacks, and can choose the wrong order."], "caution": "Some of these results are doubtful; see the notes after them.", "values": {"formation_energy_eV_per_atom": 0.009, "energy_above_hull_meV_per_atom": 26, "cohesive_energy_eV_per_atom": 4.53, "band_gap_eV": 0.0, "states_at_fermi_level_per_eV_per_atom": 0.65, "unenhanced_sommerfeld_coefficient_mJ_per_K2_per_mol_of_atoms": 1.53, "density_g_per_cm3": 6.77, "volume_Å3_per_atom": 15.49, "magnetic_order": "ferrimagnetic", "kind_of_order_is_decided_in_this_method": true, "net_moment_μB_per_formula_unit": 15.82, "dimensions_of_bonding": 3, "is_polar": false, "nearest_neighbours_Å": {"Fe–Fe": 2.45, "Y–Fe": 2.99}, "neighbours": {"Y1": "12 Fe (6 at 2.99, 3 at 3.05 and 3 at 3.10 Å) and 4 Y (3 at 3.23 and 1 at 3.52 Å)", "Y2": "18 Fe (6 at 2.99, 6 at 3.20 and 6 at 3.29 Å) and 2 Y at 3.52 and 3.75 Å", "Fe1": "6 Fe at 2.57 Å and 6 Y at 3.05 Å [icosahedron]", "Fe2 and Fe3": "9 Fe (6 at 2.45 to 2.47 and 3 at 2.99 Å) and 3 Y at 2.99 Å", "Fe4": "8 Fe (2 at 2.46, 2 at 2.47 and 4 at 2.59 Å) and 4 Y at 3.20 Å [icosahedron]", "Fe5": "7 Fe at 2.45 to 2.61 Å and 5 Y (2 at 2.99, 1 at 3.10 and 2 at 3.29 Å) [icosahedron]"}, "lowest_mixture_of_other_formulas": [{"formula": "Y6Fe23", "space_group": "Fm-3m", "share_of_atoms": 0.981, "formation_energy_eV_per_atom": -0.017, "structure_is_from": "the Materials Project"}, {"formula": "Y", "share_of_atoms": 0.019}], "energy_above_that_mixture_meV_per_atom": 26}, "structure": {"cell": {"a": 5.177, "c": 36.036}, "sites": [["Y", "6c", 0, 0, 0.3503], ["Y", "6c", 0, 0, 0.448], ["Fe", "3a", 0, 0, 0], ["Fe", "6c", 0, 0, 0.1125], ["Fe", "6c", 0, 0, 0.2214], ["Fe", "9d", 0.5, 0, 0.5], ["Fe", "18h", 0.1655, 0.8345, 0.9418]], "relaxed_in": "r²SCAN", "before_relaxation": {"source": "a calculated one from the Alexandria database", "space_group": "R-3m", "cell": {"a": 5.083, "c": 35.929}, "sites": [["Y", "6c", 0, 0, 0.3506], ["Y", "6c", 0, 0, 0.4479], ["Fe", "3a", 0, 0, 0], ["Fe", "6c", 0, 0, 0.1126], ["Fe", "6c", 0, 0, 0.2211], ["Fe", "9d", 0.5, 0, 0.5], ["Fe", "18h", 0.1666, 0.8334, 0.9423]]}}, "notes_on_the_results": {"notes": ["Another structure of this formula, one built by analogy with a form of Y₂Ni₇, in space group P6_3/mmc, lies 1 meV per atom below the crystal, which counts as a tie, and has nearly the same volume.", "The relaxed crystal is itself among the listed phases, one built by analogy with a form of Y₂Ni₇."]}, "run_times": {"relaxation_and_ground_state": ["The learned potential PET-OMat, first guess at the structure, which DFT may not use (18 atoms): 8 s on 4 vCPUs (AMD EPYC).", "r²SCAN single point (18 atoms, 49 k-points, spin-polarised): 29 s on 4 vCPUs (AMD EPYC).", "r²SCAN single point (18 atoms, 200 k-points, spin-polarised, light settings): 15 s on 16 vCPUs (AMD EPYC).", "r²SCAN relaxation, 3 runs (spin-polarised): from 29 s (18 atoms, 200 k-points, 6 steps) to 77 s (36 atoms, 100 k-points, 7 steps) on 16 vCPUs, summing to 2.5 min.", "r²SCAN single point (18 atoms, 200 k-points, light settings): 27 s on 4 vCPUs (Intel Xeon).", "r²SCAN single point, 21 runs (spin-polarised): from 8 s (18 atoms, 200 k-points, light settings) to 70 s (36 atoms, 196 k-points) on 16 vCPUs, summing to 9.5 min.", "r²SCAN single point with band energies (18 atoms, 392 k-points, bands at 88 k-points, spin-polarised): 36 s on 16 vCPUs (AMD EPYC).", "Together these used 3.5 vCPU-hours."]}}